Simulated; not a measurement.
{"defect": "Si in place of Al", "place": "2.0 Å into the amorphous Al₂O₃ from interface 1, amorphous InGaZn₄O₇ under amorphous Al₂O₃", "stack": "amorphous Al₂O₃ on amorphous InGaZn₄O₇", "series": ["Si on the Al site of amorphous Al₂O₃ in a stack of amorphous Al₂O₃ on amorphous InGaZn₄O₇, by its depth at interface 1, amorphous InGaZn₄O₇ under amorphous Al₂O₃"], "model": "The clean cell has 273 atoms and is 11.0 × 11.0 Å in the plane. It repeats 14 Å of amorphous InGaZn₄O₇ and 11 Å of amorphous Al₂O₃, with no vacuum. The periodic stack has 14 Å of amorphous InGaZn₄O₇ and 11 Å of amorphous Al₂O₃, with two abrupt interfaces and no hydrogen. Both glasses were melted and quenched together, with walls to keep their cations from mixing, on the learned potential NEP89, and then annealed on the learned potential PET-MAD, while a restraint kept the layers from polarising along the normal. This one was chosen from 10 that r²SCAN relaxed, by their energies, gaps, built-in fields and odd coordinations. r²SCAN aged it by keeping whichever of 490 local disturbances lowered it, and relaxed its atoms and its period at a fixed area. The disorder of so small a cell leaves a built-in field of about 0.6 V/nm in the amorphous Al₂O₃, in r²SCAN. It is one model of many possible local structures.", "method": "Plane-wave PAW DFT in our DFT code, with waves that fade out about a cutoff of 510 eV and end at 561, the one k-point (¼, ¼, ¼) and 0.01 eV of Gaussian smearing. The meta-GGA r²SCAN and the screened hybrid HSE06 each relaxed all the atoms, at a fixed lattice. The learned potential PET-MAD, which knows no charge, relaxed 48 starts near this site and proposed 24 forms. Rough neutral single points, and then the relaxed states' orbitals, suggested which charges could be stable with the Fermi level between about -0.2 and 4.1 eV on HSE06's scale below. No charge past ±4 was tried, nor past ±2 in a cell that differs from the clean one only by an O atom or an added H. r²SCAN relaxed the likeliest forms, and some that were built by rule, with the charge +1 or 0. In each charge that it held, it also relaxed any new form among the lowest two that another learned potential found from those forms and 32 or more distortions. That search had two rounds, whose starts and forms are counted together, repeats included. The second had more and other distortions, and handed up to twice as many forms to r²SCAN. HSE06 relaxed the lowest of them and further starts, with the charge +1 or 0. Each charge's lowest state was then solved again, in every functional, with a free spin and a search for lower electronic states. A charge counts only if it stays at the defect. Its periodic images are removed by this study's own solution of Komsa and Pasquarello's model, with a Gaussian charge and a fitted dipole between layers of calculated permittivity, lined up at the far atoms. As a check, HSE06 relaxed each state again in a cell of twice the area, without that search. A layer's band edges are calculated apart, in the same functional on a k-mesh, and lined up by the potential at its inner atoms. They are the bulk material's, and lack a thin layer's confinement, though a monolayer's are those of the lone sheet. A crystal's have r²SCAN's shift from spin–orbit coupling, which nothing else has, and a glass's lie in the tails of its bands. No energy has vibrations or temperature.", "known_errors": "Against 10 measured levels of dangling bonds at Si and SiC under SiO₂, HSE06 was 0.58 eV off on average (28% of the gap). That failed our check, as it did no better between like cases than predicting no change. On Si its +1/0 levels were on average 0.31 eV too low (28%), and its 0/−1 levels 0.13 eV too high (12%). On SiC those of a C adatom over a second-layer C, which may not be the measured centre, were 2.01 eV too high (62%). Against 46 measured levels of main-group defects in bulk crystals, placed in the middle of such stacks' channels, HSE06 gave a value for 43, and was 0.13 eV off on average (7% of the gap). That missed our marks, but beat predicting no change between like cases. Against 24 measured levels of transition metals placed likewise, HSE06 was 0.18 eV off on average (13% of the gap). That passed our check. Against 9 measured levels in insulators, which are less surely assigned, HSE06 gave a value for 7, and was 0.54 eV off on average (8% of the insulator's calculated gap), mostly too low. That missed our marks, but beat predicting no change between like cases. Against 36 measured valence offsets at insulators, HSE06 was 0.73 eV off on average (36% of their size), mostly too low. That missed our marks, but beat predicting no change between like cases. HSE06's isotropic hyperfine couplings were a median of 22% from 9 measured ones. That missed our marks, but beat predicting no change between like cases. A 4×4 k-mesh moved r²SCAN's formation energies of seven defects by up to 0.03 eV (about 1%) in a stack on Si that is 12 Å wide, and a Si vacancy's by 0.18 eV (about 5%) in one of 11 Å. The search for forms had one round unless the method says two, and it can miss a lower one, above all in a glass. After one round, a harder search put some charge over 0.1 eV lower in r²SCAN in 18 of 70 random defects, by 0.55 eV on average (19% of those formation energies) and up to 1.3. After two, a third round did so in 8 of 50 others, by 0.47 eV on average (23% of those formation energies) and up to 1.0. A state with fewer than two unpaired electrons had our DFT code's light search for lower electronic states, and its standard one lowered none of 180 such states. In 139 defects, VASP's r²SCAN levels on the same structures differed by 0.02 eV on average (0.8% of the first layer's HSE06 gap).", "notes": ["A cell of twice the area moves HSE06's energy of charge +1 by +0.17 eV, so the values aren't converged to better than that.", "None of the other charges that were tried gave HSE06 a deep level in that range. This cell can't show a shallow level.", "The defect may have further levels in its own layer's wider gap, since a charge whose orbital lies in the bands of amorphous InGaZn₄O₇ can't be kept on it here."], "conventions": "Edges, levels and orbitals count from each functional's own valence edge of amorphous InGaZn₄O₇, where that layer comes nearest to the defect. A formation energy has the Fermi level there, and exchanges atoms with Si and fcc Al. A solid element has its r²SCAN structure, a dense k-mesh, and no spin unless it's Cr, Mn, Fe, Co or Ni. A hybrid's energy for a metal is a doubtful zero, as the program often warned there of an unstable state, and its search lowered Co and Ni by 0.1 to 0.3 eV an atom. Atoms keep their numbers in the clean stack. The near atoms' places count from the defect's centre, with z across the layers. Each is at its periodic image nearest that, so a bond may cross the cell's edge. An IAO charge is an atom's charge in our DFT code's intrinsic atomic orbitals.", "the_site_in_the_clean_stack_in_HSE06": {"atoms": [{"atom": "Al192", "bonds_angstrom": ["O 1.767", "O 1.777", "O 1.796", "O 1.823"], "bond_angles_degrees": [86.4, 106.1, 106.9, 107.3, 118.4, 125.3], "iao_charge": 1.29}]}, "band_edges_eV": {"HSE06": {"amorphous InGaZn₄O₇": {"valence": 0.0, "conduction": 2.47}, "amorphous Al₂O₃": {"valence": 0.03, "conduction": 5.47}}, "HISS": {"amorphous InGaZn₄O₇": {"valence": 0.0, "conduction": 3.4}, "amorphous Al₂O₃": {"valence": -0.05, "conduction": 6.45}}, "TASK": {"amorphous InGaZn₄O₇": {"valence": 0.0, "conduction": 2.25}, "amorphous Al₂O₃": {"valence": -0.1, "conduction": 6.01}}, "r²SCAN": {"amorphous InGaZn₄O₇": {"valence": 0.0, "conduction": 1.32}, "amorphous Al₂O₃": {"valence": -0.01, "conduction": 4.37}}}, "lowest held charges as the Fermi level rises through the gap of amorphous InGaZn₄O₇": {"HSE06": ["+1"], "HISS": ["+1"], "TASK": ["+1"], "r²SCAN": ["+1"]}, "charge_states": [{"charge": "+1", "formation_energy_eV": {"HSE06": -1.73, "HISS": -2.32, "r²SCAN": -0.72}, "in_HSE06": {"net_spin_moment_mu_B": 0, "atoms": [{"atom": "Si274", "bonds_angstrom": {"O261": 1.585, "O101": 1.621, "O269": 1.671, "O234": 1.693}, "bond_angles_degrees": [94.0, 107.6, 110.2, 111.1, 113.1, 120.2], "iao_charge": 1.75}, {"atom": "Ga9", "bonds_angstrom": {"O258": 1.795, "O247": 1.84, "O77": 1.846, "O237": 1.9}, "bond_angles_degrees": [100.4, 101.6, 106.8, 111.6, 115.0, 121.3], "iao_charge": 1.08, "iao_charge_in_the_clean_stack": 1.06}, {"atom": "O104", "bonds_angstrom": {"Al186": 1.729, "Zn38": 1.839, "Zn24": 2.142}, "bond_angles_degrees": [85.3, 124.2, 148.1], "iao_charge": -1.12, "iao_charge_in_the_clean_stack": -1.06}, {"atom": "Zn24", "bonds_angstrom": {"O203": 1.913, "O255": 1.98, "O237": 2.008, "O104": 2.142}, "bond_angles_degrees": [85.8, 92.3, 92.7, 110.0, 130.6, 153.7], "iao_charge": 1.54, "iao_charge_in_the_clean_stack": 1.56}, {"atom": "O247", "bonds_angstrom": {"Al157": 1.766, "Ga9": 1.84, "Al186": 1.846}, "bond_angles_degrees": [112.7, 114.8, 132.0], "iao_charge": -0.88, "iao_charge_in_the_clean_stack": -0.96}, {"atom": "Zn38", "bonds_angstrom": {"O104": 1.839, "O118": 1.892, "O102": 2.003}, "bond_angles_degrees": [88.1, 100.6, 171.0], "iao_charge": 1.5, "iao_charge_in_the_clean_stack": 1.51}, {"atom": "O269", "bonds_angstrom": {"Si274": 1.671, "Al146": 1.907, "Zn48": 1.982}, "bond_angles_degrees": [99.2, 116.3, 119.3], "iao_charge": -1.03, "iao_charge_in_the_clean_stack": -1.08}, {"atom": "Al149", "bonds_angstrom": {"O262": 1.747, "O232": 1.76, "O228": 1.774, "O216": 1.791}, "bond_angles_degrees": [88.5, 97.6, 101.5, 102.0, 104.4, 155.1], "iao_charge": 1.35, "iao_charge_in_the_clean_stack": 1.3}], "new_bonds_angstrom": {"O101–Si274": 1.62, "Al186–O247": 1.85, "O234–Si274": 1.69, "O261–Si274": 1.59, "O269–Si274": 1.67}, "broken_bonds_angstrom": {"Ga9–O104": 2.71, "Zn24–O247": 2.46, "Zn38–O269": 2.57, "Al149–O257": 2.78, "Al186–O261": 2.97}, "largest_move_of_a_host_atom_angstrom": {"within 5 Å": 0.75, "beyond": 0.58}, "included_correction_for_periodic_images_eV": 0.04, "near_atoms_angstrom": {"Si274": [0.0, 0.0, 0.0], "O261": [-1.25, -0.82, 0.52], "O101": [1.47, -0.67, 0.01], "O269": [-0.01, 0.23, -1.65], "O234": [0.03, 1.48, 0.82], "Al146": [1.69, -0.51, -2.08], "Al148": [-1.61, 2.31, 0.81], "O87": [-2.54, 1.46, -0.33], "O104": [-0.42, -2.53, -1.71], "Al161": [1.65, 2.04, 1.66], "Zn48": [-0.4, 2.04, -2.38], "Zn38": [-1.84, -1.48, -2.22], "Al164": [-2.65, -1.3, 1.47], "O262": [2.16, 0.58, 2.48], "Al144": [2.66, -2.26, 0.09], "O257": [2.77, 2.11, 0.37], "Al186": [-0.41, -3.54, -0.31], "Al149": [3.28, -0.37, 1.53], "O255": [2.52, -2.09, -1.83], "O216": [2.76, -2.04, 1.92], "O228": [4.0, -0.99, 0.03], "O118": [-3.39, -0.41, -2.46], "Zn24": [1.34, -3.61, -2.29], "Al157": [0.0, 4.49, -0.52], "O102": [-1.78, -1.71, -4.21], "O247": [-0.45, -5.04, -1.39], "O232": [4.77, -0.16, 2.43], "O237": [0.34, -4.03, -3.98], "O77": [-2.8, -3.93, -3.1], "Ga9": [-1.15, -4.76, -3.07], "O203": [2.73, -4.89, -2.01], "O258": [-1.55, 4.69, -3.88]}}, "change of HSE06's formation energy in a cell of twice the area, eV": 0.17, "higher_forms_without_the_electronic_search": {"HSE06": [{"eV_higher": 0.06, "net_spin_moment_mu_B": 0, "new_bonds_angstrom": {"Zn38–O77": 2.21, "O101–Al186": 1.95, "O101–Si274": 1.61, "O234–Si274": 1.66, "O261–Si274": 1.63, "O269–Si274": 1.64}, "broken_bonds_angstrom": {"Ga9–O104": 2.84, "Zn38–O269": 3.23, "O101–Al146": 2.86, "O101–Al149": 2.64, "Al149–O257": 2.7}}], "r²SCAN": [{"eV_higher": 0.07, "net_spin_moment_mu_B": 0, "new_bonds_angstrom": {"Zn38–O77": 2.23, "O101–Al186": 1.96, "O101–Si274": 1.62, "O234–Si274": 1.66, "O261–Si274": 1.64, "O269–Si274": 1.64}, "broken_bonds_angstrom": {"Ga9–O104": 2.83, "Zn38–O269": 3.19, "O101–Al146": 2.87, "O101–Al149": 2.65, "Al149–O257": 2.71}}, {"eV_higher": 0.1, "net_spin_moment_mu_B": 0, "new_bonds_angstrom": {"Zn38–O77": 2.22, "O101–Si274": 1.6, "O234–Si274": 1.67, "O261–Si274": 1.66, "O269–Si274": 1.65}, "broken_bonds_angstrom": {"Ga9–O104": 2.77, "Zn38–O269": 3.16, "O101–Al146": 2.55, "Al149–O257": 2.5}}, {"eV_higher": 0.35, "net_spin_moment_mu_B": 0, "new_bonds_angstrom": {"Zn38–O77": 2.05, "O101–Si274": 1.63, "O104–Si274": 1.69, "O137–Al186": 2.02, "Al157–O234": 2.0, "Al186–O247": 1.8, "O261–Si274": 1.59, "O269–Si274": 1.67}, "broken_bonds_angstrom": {"Ga3–O77": 2.53, "Ga9–O104": 3.16, "Zn38–O269": 2.93, "Al186–O261": 3.55}}, {"eV_higher": 0.64, "net_spin_moment_mu_B": 0, "new_bonds_angstrom": {"Zn38–O77": 2.15, "O87–Si274": 1.69, "O101–Al186": 1.88, "O104–Al146": 2.15, "Al148–O246": 1.89, "Al164–O230": 2.06, "O234–Si274": 1.65, "O261–Si274": 1.6, "O269–Si274": 1.61}, "broken_bonds_angstrom": {"Ga3–O77": 2.43, "Ga9–O104": 3.26, "Zn38–O269": 3.09, "Al158–O246": 2.67, "Al181–O230": 2.53}}]}}], "to_add_to_HSE06's_formation_energies_eV": {"with Al from amorphous Al₂O₃ that is in equilibrium with the element O": -7.49}, "charges_tried_and_not_held": {"HSE06": {"0": "an electron lay in the stack's own empty states, wholly or in part"}, "r²SCAN": {"0": "an electron lay in the stack's own empty states, wholly or in part"}}, "agreement_of_the_functionals": {"formation_energies_of_one_sign": "1 of 1"}, "run_times": ["r²SCAN relaxation in our DFT code (273 atoms): 41 s on 16 vCPUs (AMD EPYC).", "search of the defect's forms with the learned potential PET-MAD, 2 runs (273 atoms): 273 to 281 s each on 16 vCPUs (AMD EPYC, Intel Xeon).", "r²SCAN single point with a search for lower states in our DFT code (273 atoms): 156 s on 16 vCPUs (AMD EPYC).", "r²SCAN rough single points on the proposed forms in our DFT code, 6 runs (273 atoms): 127 to 183 s each on 16 vCPUs (AMD EPYC 9755, Intel Xeon).", "r²SCAN relaxation in our DFT code, 12 runs (273 atoms): 13 to 25 s each on one H100.", "relaxations with a learned potential, and not DFT, 2 runs (273 atoms): 5 to 20 s each on one shared H100.", "r²SCAN single point with a search for lower states in our DFT code (273 atoms): 13 s on one H100.", "HSE06 relaxation in our DFT code (273 atoms): 400 s on 16 vCPUs (AMD EPYC).", "HSE06 single point with a search for lower states in our DFT code (273 atoms): 607 s on 32 vCPUs (AMD EPYC).", "HSE06 relaxation in our DFT code, 4 runs (273 to 546 atoms): 18 to 49 s each on one H100.", "HSE06 single point with a search for lower states in our DFT code (273 atoms): 38 s on one H100.", "HISS single point with a search for lower states in our DFT code (273 atoms): 54 s on one H100.", "HISS single point with a search for lower states in our DFT code (273 atoms): 625 s on 32 vCPUs (AMD EPYC).", "TASK single point with a search for lower states in our DFT code (273 atoms): 16 s on one H100.", "TASK single point with a search for lower states in our DFT code (273 atoms): 135 s on 16 vCPUs (AMD EPYC).", "HSE06 relaxation in our DFT code (546 atoms): 30 s on one H200."]}